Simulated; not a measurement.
{"reaction": "ZnCl2(thf) → ZnCl2 + THF", "what": "Loss of thf from dichloro(tetrahydrofuran)zinc as a neutral molecule, in the gas", "ligands": {"thf": "tetrahydrofuran"}, "about": "Each species is calculated as one uncharged molecule in vacuum, in its lowest form found, whatever its form in a real solid, liquid or vapour. Molecules are chosen to fill series, and some have never been made.", "series": ["Loss of thf from MCl2(thf) as a neutral molecule, in the gas", "Loss of L from ZnCl2L as a neutral molecule, in the gas", "Loss of thf from Zn(thf)Z2 as a neutral molecule, in the gas"], "method": {"program": "The DFT code, in Gaussian basis sets, with all electrons and scalar relativity (X2C).", "structures": "Shapes, conformers and spins were searched with the learned potential OrbMol-v2. The lowest few of each spin were then relaxed in PBE0-D3(BJ), which also gave the harmonic vibrations. That used x2c-TZVPPall on C and H, and the energies' basis on other atoms.", "energies": "Single points on those structures, each with a search for lower electronic states, in x2c-TZVPPall (quadruple zeta from K on) with added diffuse functions, and with no counterpoise correction. Open shells are unrestricted, and so is a singlet where that lowers it. Each species has the spin that is lowest in ωB97M-V, which is the main method. ωB97M(2) is a double hybrid.", "CCSD(T)": "On restricted Hartree–Fock orbitals, in x2c-TZVPPall, plus MP2's change on going to x2c-QZVPPall with added diffuse functions. Hf to Hg instead have cc-pwCVTZ-PP and cc-pwCVQZ-PP, with core potentials. The valence is correlated, with any shells just under it, and the rest is frozen. It isn't extrapolated to a complete basis.", "thermal_terms": "An ideal gas at 1 bar, of rigid rotors with PBE0-D3(BJ)'s unscaled harmonic vibrations. The entropy of modes under about 100 cm⁻¹ is damped by Grimme's formula. Only one conformer counts, so entropies and free energies of floppy molecules are rough. All the methods share these terms, and the spin–orbit shift.", "charges_and_bond_orders": "Intrinsic charges and spin populations come from the DFT code's own form of intrinsic atomic orbitals, and bond orders are Wiberg–Mayer indices in similar orbitals.", "spin_orbit_coupling": "Only degenerate radicals' first-order lowering is counted, from their PBE0 orbitals, or for a free atom from the DFT code's built-in PBE atom."}, "check_against_measurements": "This reaction counts as unchecked, as the check had too few cases like it. On 25 measured binding enthalpies of neutral ligands (mostly CO on transition metals, and amines and ethers on group 13), ωB97M-V is off by a mean of 13 kJ/mol (12%), and misses the marks that were set beforehand.", "check_of_the_search": "Of 139 random reactions that were searched again, with 2.5 times the effort and other random starts, 0 of 263 species and 2 of 32 saddles came out over 4 kJ/mol lower. The largest fall in a barrier was 41 kJ/mol (13%). The reaction enthalpies moved by a mean of 0.1 kJ/mol (0.04%). That leaves out 1 whose repeat hadn't ended.", "products_less_reactants": {"enthalpy_at_298_K_kJ_per_mol": {"ωB97M-V": 74.5, "PBE0-D3(BJ)": 71.3, "r²SCAN-D4": 74.5, "ωB97M(2)": 77.7, "CCSD(T)": 87.2}, "agreement": "The 5 values agree on its sign. They span 16 kJ/mol, or 21% of ωB97M-V's.", "its_parts_kJ_per_mol": {"ωB97M-V electronic energy": 80.7, "spin–orbit shift": 0.0, "PBE0-D3(BJ) zero-point energy": -5.6, "heating to 298 K": -0.7}, "PBE0-D3(BJ)_entropy_at_298_K_J_per_mol_K": 139, "ωB97M-V_Gibbs_energy_at_1_bar_kJ_per_mol": {"298 K": 33, "500 K": 3, "700 K": -27}, "D3(BJ)_dispersion's_part_of_PBE0's_value_kJ_per_mol": 14.2}, "the_broken_bond_in_PBE0-D3(BJ)": {"ligand": "thf", "distances_Å": {"Zn–O": 2.078}, "bond_order": 0.13, "relaxed_force_constant_N_per_m": 69, "ligand's_intrinsic_charge_e": 0.04, "ligand's_Bader_charge_e": 0.06, "electronic_energy_to_part_the_unrelaxed_fragments_kJ_per_mol": 104, "their_relaxation_afterwards_kJ_per_mol": {"the rest": -23, "the ligand": -3}}, "ceilings_on_the_rate": {"method": "A rough ceiling, as no path was searched: the equilibrium constant, times the rate at which the two products would rejoin if every collision of hard spheres 5 Å across did so, and at most kT/h. A barrier to rejoining, a change of spin or the need to line up makes the real rate lower, perhaps by powers of ten. It's the forward rate alone, in the high-pressure limit, so a small molecule at a reactor's pressure can be far slower, and a surface far faster. The rates aren't checked against measurements, and an error of 10 kJ/mol changes one 8-fold at 300 °C. The methods share their entropies, whose error can be tenfold too, and isn't in the spread.", "200 °C": {"log10_of_the_rate_per_s": {"ωB97M-V": 9.0, "PBE0-D3(BJ)": 9.3, "r²SCAN-D4": 9.0, "ωB97M(2)": 8.6, "CCSD(T)": 7.6}, "spread_across_methods_in_powers_of_ten": 1.7, "in_ωB97M-V": {"set_by": "the products' parting", "ΔH_kJ_per_mol": 72, "log10_of_the_prefactor_of_exp(−ΔH/RT)_per_s": 17.0}}, "300 °C": {"log10_of_the_rate_per_s": {"ωB97M-V": 10.4, "PBE0-D3(BJ)": 10.7, "r²SCAN-D4": 10.4, "ωB97M(2)": 10.2, "CCSD(T)": 9.3}, "spread_across_methods_in_powers_of_ten": 1.4, "in_ωB97M-V": {"set_by": "the products' parting", "ΔH_kJ_per_mol": 71, "log10_of_the_prefactor_of_exp(−ΔH/RT)_per_s": 16.9}}, "400 °C": {"log10_of_the_rate_per_s": {"ωB97M-V": 11.5, "PBE0-D3(BJ)": 11.7, "r²SCAN-D4": 11.5, "ωB97M(2)": 11.2, "CCSD(T)": 10.5}, "spread_across_methods_in_powers_of_ten": 1.2, "in_ωB97M-V": {"set_by": "the products' parting", "ΔH_kJ_per_mol": 70, "log10_of_the_prefactor_of_exp(−ΔH/RT)_per_s": 16.9}}}, "species": [{"species": "ZnCl2(thf)", "name": "dichloro(tetrahydrofuran)zinc", "formula": "C4H8Cl2OZn", "spin": "singlet", "starts_relaxed": {"by the learned potential": 40, "by DFT, until clearly higher": 1}, "in_PBE0-D3(BJ)": {"bonds_to_the_centre": [{"ligand": "Cl", "count": 2, "distances_Å": {"Zn–Cl": 2.118}, "bond_order": 0.44, "relaxed_force_constant_N_per_m": 217, "ligand's_intrinsic_charge_e": -0.71}, {"ligand": "thf", "count": 1, "distances_Å": {"Zn–O": 2.078}, "bond_order": 0.13, "relaxed_force_constant_N_per_m": 69, "ligand's_intrinsic_charge_e": 0.04}], "angles_degrees": {"Cl–Zn–Cl": [150], "Cl–Zn–O": [105]}, "centre's_charge_e": {"intrinsic": 1.38, "Bader": 1.17}, "dipole_moment_D": 5.97, "highest_filled_level_eV": -8.29, "orbital_gap_eV": 7.51, "zero_point_energy_kJ_per_mol": 319.5, "entropy_at_298_K_J_per_mol_K": 432, "strongest_harmonic_infrared_bands_[cm⁻¹,km/mol]": [[115, 34], [455, 71], [940, 112], [1081, 76], [3055, 71]], "atoms_Å": "Zn 0.000 0.000 0.000; Cl -0.965 -0.199 1.874; Cl 1.356 -0.724 -1.456; C -0.147 3.914 0.216; C 0.734 3.700 -1.031; C 0.067 2.543 -1.762; O -0.646 1.831 -0.739; C -1.223 2.841 0.103; H 0.434 3.778 1.128; H -0.588 4.910 0.251; H 0.791 4.586 -1.662; H 1.751 3.432 -0.745; H 0.751 1.842 -2.235; H -0.664 2.892 -2.497; H -2.122 3.217 -0.395; H -1.501 2.367 1.042"}}, {"species": "ZnCl2", "name": "zinc dichloride", "formula": "Cl2Zn", "spin": "singlet", "starts_relaxed": {"by the learned potential": 8, "by DFT, until clearly higher": 3}, "in_PBE0-D3(BJ)": {"bonds_to_the_centre": [{"ligand": "Cl", "count": 2, "distances_Å": {"Zn–Cl": 2.066}, "bond_order": 0.51, "relaxed_force_constant_N_per_m": 273, "ligand's_intrinsic_charge_e": -0.67}], "angles_degrees": {"Cl–Zn–Cl": [180]}, "centre's_charge_e": {"intrinsic": 1.34, "Bader": 1.11}, "dipole_moment_D": 0.0, "highest_filled_level_eV": -9.17, "orbital_gap_eV": 7.49, "zero_point_energy_kJ_per_mol": 6.6, "entropy_at_298_K_J_per_mol_K": 274, "strongest_harmonic_infrared_bands_[cm⁻¹,km/mol]": [[109, 24], [519, 76]], "atoms_Å": "Zn 0.000 0.000 0.000; Cl 1.932 -0.176 0.710; Cl -1.933 0.175 -0.709"}}, {"species": "THF", "name": "tetrahydrofuran", "formula": "C4H8O", "smiles": "C1CCOC1", "spin": "singlet"}], "run_times": ["search over shapes, conformers and spins, with the learned potential OrbMol-v2, 3 runs (3 to 16 atoms): 10 to 123 s each on 4 vCPUs (AMD EPYC, Intel Xeon).", "PBE0-D3(BJ) relaxations and vibrations, in the DFT code (16 atoms): 169 s on 8 vCPUs (AMD EPYC).", "single points in four functionals, with PBE0's charges and bond orders, in the DFT code (16 atoms): 125 s on 8 vCPUs (AMD EPYC).", "PBE0-D3(BJ) relaxations and vibrations, in the DFT code, 2 runs (3 to 13 atoms): 22 to 43 s each on 4 vCPUs (AMD EPYC).", "single points in four functionals, with PBE0's charges and bond orders, in the DFT code, 2 runs (3 to 13 atoms): 15 to 46 s each on 4 vCPUs (AMD EPYC).", "CCSD(T) in a triple-zeta basis, and MP2 in a quadruple-zeta one, in the DFT code, 2 runs (13 to 16 atoms): 18 to 495 s each on 16 vCPUs (AMD EPYC, Intel Xeon).", "CCSD(T) in a triple-zeta basis, and MP2 in a quadruple-zeta one, in the DFT code (3 atoms): 9 s on 4 vCPUs (AMD EPYC).", "PBE0-D3(BJ) single points of the two unrelaxed fragments, in the DFT code (3 atoms): 8 s on 4 vCPUs (AMD EPYC)."]}